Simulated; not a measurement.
{"formula": "Ti3SiC2", "space_group": "P6_3/mmc", "property": "relaxed structure and ground state", "method": {"name": "MS2", "program": "VASP 6.6.1", "in_general": "The crystal is relaxed with density functional theory in VASP, a plane-wave PAW code, using MS2, a meta-GGA functional, with spin. DFT starts from a learned potential's guess (PET-MAD or PET-OMat) where that lies near the starting structure, and from the starting structure too where the guess goes far. A few collinear magnetic orders are tried wherever a moment survives, and the relaxation keeps the starting symmetry unless such an order lowers it. All this is at 0 K, for perfectly ordered crystals, without zero-point energy, spin–orbit coupling, a Hubbard U or long-range dispersion forces. VASP gives the energies, forces and stresses, and our own optimiser moves the atoms and the cell, with the stress corrected for the finite cutoff. In our tests, runs on one structure settled in states up to 0.17 eV per atom apart, and volumes were up to 8% too small."}, "structure": {"cell": {"a": 3.062, "c": 17.651}, "sites": [["Ti", "2a", 0, 0, 0], ["Ti", "4f", "1/3", "2/3", 0.135], ["Si", "2b", 0, 0, 0.25], ["C", "4f", "1/3", "2/3", 0.5723]], "relaxed_in": "MS2", "starting_structure": "a measured one from the Crystallography Open Database", "before_relaxation": {"space_group": "P6_3/mmc", "cell": {"a": 3.058, "c": 17.623}, "sites": [["Ti", "2a", 0, 0, 0], ["Ti", "4f", "1/3", "2/3", 0.1355], ["Si", "2b", 0, 0, 0.25], ["C", "4f", "1/3", "2/3", 0.5722]]}}, "values": {"volume_Å3_per_atom": 11.94, "density_g_per_cm3": 4.54, "formation_energy_eV_per_atom": -0.868, "band_gap_eV": 0.0, "magnetic_order": "none"}, "measured": ["Measured at an unlisted temperature: a = 3.058 Å and c = 17.623 Å (Kisi et al., Journal of Physics and Chemistry of Solids, 1998; COD 9009647). The relaxed volume is 0.4% larger. In the measured cell, the relaxed fractional coordinates put every atom within 0.01 Å of its measured place."], "notes_on_the_results": {"notes": ["Relaxed Ti₃SiC₂: space group P6_3/mmc, 12 atoms in the primitive cell, 11.94 Å³ per atom, 4.54 g/cm³", "Neighbours: Ti1 has 6 C at 2.18 Å and 12 Ti (6 at 2.97 and 6 at 3.06 Å) [TiC₆ octahedron]. Ti2 has 3 C at 2.09 Å, 3 Si at 2.69 Å and 9 Ti (3 at 2.97 and 6 at 3.06 Å). Si has 6 Ti at 2.69 Å. C has 6 Ti (3 at 2.09 and 3 at 2.18 Å) [CTi₆ octahedron, angles 88 to 94°]. The shortest Si–Si distance is 3.06 Å.", "Formation energy: −0.868 eV per atom, from hcp Ti (space group P6_3/mmc), Si (space group Fd-3m) and graphite (space group P6_3/mmc).", "Magnetism: no moments. No lower state came from starting with parallel spins.", "Band gap (MS2): none, so it is a metal. The density of states at the Fermi level, averaged over about 0.1 eV, is 0.31 per eV per atom."]}, "run_times": {"this_calculation": ["VASP, MS2 single point, 4 runs (12 atoms): from 1.9 min (36 k-points, spin-polarised, light settings) to 6.2 min (242 k-points, spin-polarised, light settings) on 4 vCPUs (AMD EPYC), summing to 16 min.", "The learned potential PET-OMat, finite-difference Hessian to precondition DFT's relaxation, 2 runs (12 atoms): 10 to 13 s each on 4 vCPUs.", "VASP, MS2 relaxation, 2 runs (12 atoms, 3 steps): 3.9 min (200 k-points) and 4.5 min (507 k-points) on 16 vCPUs.", "VASP, MS2 single point with band energies (12 atoms, 507 k-points, bands at 90 k-points): 5.0 min on 16 vCPUs (AMD EPYC).", "Together these used 4.6 vCPU-hours."]}}